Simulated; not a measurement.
{"formula": "LaInTeO6", "space_group": "P-31c", "property": "orbital make-up of the electronic states", "method": {"name": "r²SCAN, with Löwdin's projections of the states", "program": "our DFT code", "known_error": "In our tests on 61 crystals, our DFT code and VASP agreed within 0.05 eV on a centre and 1 point on a share nine times in ten, but another choice of orbitals often changes a share by 10 to 60% of itself, and typically moves a centre by 0.1 eV, or by 0.3 for an early metal's d and 0.7 for a metal's p."}, "notes": ["Our DFT code projects the states on free atoms' orbitals, made orthogonal by Löwdin's method, and our own script averages over energy, so counts and shares are approximate.", "A shell's centre is the mean energy of the middle 80% of its filled states, over all its element's atoms, and its marks are the means around their 10% and 90% points. Its count includes its share of the bonds, so a formally empty shell has one too.", "What a shell has below the lowest energy that is counted, as in the 2s bands of N, O and F, is left out, so its count can be short.", "Energies are from the valence-band top, and states are counted down to −12 eV, or −17 for In 5s and Te 5s. A shell may have gaps between its marks, so its centre is a mean and needn't be a level. Weight in a distant band can pull a mark far out, and the centre too.", "The shares of the highest filled and the lowest empty state are means over any states that are degenerate with them. Those within 0.3 eV can differ, since a flatter band nearby can outweigh that state.", "The d shell of La is wide enough to take in part of the neighbours' states, so its weight in the filled states can be too high.", "The f shell of La is empty in the free atom, so its count is mixed in from other states, and its weight in the filled states depends much on the projection.", "These states are calculated without spin–orbit coupling, which would split In 5p and Te 5p.", "The remaining notes are on the crystal's structure and ground state.", "The gap in r²SCAN is typically 20 to 30% too narrow, by our tests."], "caution": "Some of these results are doubtful; see the notes after them.", "structure": {"cell": {"a": 5.41, "c": 10.24}, "sites": [["La", "2b", 0, 0, 0], ["In", "2c", "1/3", "2/3", 0.25], ["Te", "2d", "2/3", "1/3", 0.25], ["O", "12i", 0.0322, 0.381, 0.6424]], "relaxed_in": "r²SCAN", "starting_structure": "a calculated one from the Alexandria database"}, "values": {"filled_shells": {"La 5d": {"electrons_per_atom": 1.0, "centre_eV": -2.55, "lower_mark_eV": -5.1, "upper_mark_eV": -0.8}, "La 4f": {"electrons_per_atom": 0.2, "centre_eV": -1.46, "lower_mark_eV": -4.3, "upper_mark_eV": -0.3}, "In 5s": {"electrons_per_atom": 0.5, "centre_eV": -4.58, "lower_mark_eV": -6.3, "upper_mark_eV": -3.9}, "In 5p": {"electrons_per_atom": 0.7, "centre_eV": -2.89, "lower_mark_eV": -4.9, "upper_mark_eV": -1.4}, "Te 5s": {"electrons_per_atom": 0.7, "centre_eV": -8.71, "lower_mark_eV": -10.1, "upper_mark_eV": -8.5}, "Te 5p": {"electrons_per_atom": 1.2, "centre_eV": -4.73, "lower_mark_eV": -5.1, "upper_mark_eV": -4.0}, "O 2p": {"electrons_per_atom": 4.9, "centre_eV": -1.92, "lower_mark_eV": -4.8, "upper_mark_eV": -0.3}}, "shares_within_0.3_eV_of_the_valence_band_top_percent": {"O 2p": 95, "La 5d": 1, "La 4f": 1, "the rest": 3}, "shares_within_0.3_eV_of_the_conduction_band_bottom_percent": {"O 2p": 26, "Te 5s": 16, "In 5s": 13, "La 4f": 2, "La 5d": 1, "the rest": 42}, "shares_of_the_highest_filled_state_percent": {"O 2p": 96, "La 5d": 1, "the rest": 3}, "shares_of_the_lowest_empty_state_percent": {"O 2p": 23, "Te 5s": 15, "In 5s": 13, "La 5d": 1, "the rest": 48}}, "ground_state": {"method": "r²SCAN", "program": "our DFT code", "energy_above_hull_meV_per_atom": 11, "magnetic_order": "none"}, "notes_on_the_results": {"notes": ["The rest of the states lies in shells that aren't named, such as most elements' outer s, or in no orbital, as between the atoms. At the conduction-band bottom it is so large that the named shells are a poor description. Most metals' empty p shells aren't projected on, so their neighbours' counts and shares take in part of that weight."]}, "run_times": {"this_property": ["Our DFT code, r²SCAN single point with density of states (18 atoms, 108 k-points, 864-point k-mesh for the density of states): 19 s on 16 vCPUs (AMD EPYC)."]}}